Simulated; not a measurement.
{"fragment": "IrCl(CO)3", "formula": "IrC3O3Cl", "covered_by": "CH3CH(CH2)CH3*, 2 in the cell, or 2.0 a nm²", "abbreviations": {"CH3CH(CH2)CH3": "isobutyl, C4H9"}, "face": "IrAl(110)", "about": "Part of a network of reactions for the thermal atomic layer deposition of IrAl on itself. The slab was cut from the crystal at rev-vdW-DF2's lattice (a = 3.006 Å), and is 6.5 Å thick, with its lowest 50% of atoms held and Al and Ir outermost. In rev-vdW-DF2 it had the lowest surface energy, by only 1 to 3%, of 8 endings of 5 low-index faces that aren't polar, each in its smallest cell, at chemical potentials midway between those of the film's equilibria with its two neighbouring solids. In rev-vdW-DF2's tests of this slab with Cl, CO and an adatom, a finer k-mesh than the energies' moved an energy of adsorption by up to 0.04 eV (2.2%), a wider cell (where the site was the same) by 0.02 eV (1.0%), and more held layers by 0.08 eV (4.1%), where the percentages are of those energies' mean size.", "method": "Plane-wave PAW DFT in our DFT code. rev-vdW-DF2 made the structures and vibrations, from starts that learned potentials proposed, and r²SCAN+rVV10, optB88-vdW and RPBE are single points on those structures. optB88-vdW is close kin to rev-vdW-DF2, so their agreement shows little. RPBE has no dispersion, so it binds large fragments too weakly, to the slab and to each other. A star marks what is adsorbed. Energies are electronic, with no zero-point energy unless they say so. PET-MAD ran with D3 dispersion. The slab is Al32Ir32, with its lowest 32 atoms held, in a cell of 1.02 nm² by 25 Å, with a dipole correction. Its k-mesh is 2×2 shifted for structures and 3×3 for energies, which are extrapolated from a Gaussian smearing of 0.2 eV. Each energy had a search for lower electronic states. rev-vdW-DF2's also tested for a magnet, and the other methods have spin only where it found one. In a bond or a structure the slab's atoms are marked (s) and the layer's (l), and z is from the slab's highest atom under the layer alone. Atoms count as bonded within 1.22 times the sum of their covalent radii plus 0.1 Å, and hollows of different stacking aren't told apart. Wavenumbers are with the slab held still, so by the reduced mass the stretch of a bond to one of its atoms is too low, by up to about half where that atom is much the lighter. The layer is held still too, so the stretch of a heavy atom's bond to one of its light atoms can be several times too low. The layer's copies are spectators, and whatever the equation names is added to them. Every structure has that same count, which stay whole on the slab but are arranged anew, and its energy is taken against the layer alone, as its own search arranged it, which needn't be the lowest way. What is added can squeeze the spectators into the rest of a small cell, which can cost more than on a wide face at this coverage. Only a metal atom that is added, bare or in a complex, may bond to spectators, and not if one of its ligands is their like. Any other bond to one counts as another species, and so as another step. Whether such a layer would form, or last at a process's temperature, isn't tested here.", "the_layer_alone_in_rev-vdW-DF2": {"copies_by_their_bonds": {"C to 1 Ir": 2}}, "known_errors": ["Against 9 binding energies of H, O and small molecules on Ru, Rh and Ir, derived from measurements, the mean absolute error was 0.33 eV (29% of the mean size) in rev-vdW-DF2, 0.49 (43%) in r²SCAN+rVV10, 0.33 (29%) in optB88-vdW and 0.29 (25%) in RPBE. In rev-vdW-DF2, all of them were too strong. RPBE's error is mostly that of NH₃ and two alkanes, which it binds too weakly or not at all. In rev-vdW-DF2, 7 differences between them of over 0.2 eV (0.61 on average) were 25% off, and 100% had the right sign. So rev-vdW-DF2 missed our pass mark (0.2 eV and 25%, with differences under 50% off and 85% right in sign). Trends between faces are barely tested. No measured case had a halogen, a precursor or a large ligand, or was on Mo or a compound.", "In all 26 whole reactions that were checked against tabulated enthalpies (of metal halides, carbonyls and RuO₄), all four methods put the way from the gaseous precursor to the film too far uphill, by a mean 1.6 to 1.9 eV a molecule (47% to 57% of the mean size). Their spread doesn't show this error, and how it's shared among the steps is unknown.", "That check is of clean faces. Among spectators only two values were checked, water's binding among O on Ru and CO's barrier to burning among O on Rh (with 0.44 of a layer, against the measured 0.5), and the mean absolute error was 0.18 eV (20% of the mean size) in rev-vdW-DF2, 0.33 (37%) in r²SCAN+rVV10, 0.18 (21%) in optB88-vdW and 0.27 (30%) in RPBE. These are too few for a pass.", "A lower arrangement may exist. A fragment that is no step's reactant has seldom had such a start.", "Of 161 random states and tops on covered faces, a search twice as long from another seed found one lower by over 0.1 eV for 29 (18%), by 1.12 eV at most, and only a higher one for 25. It found one for 1 of the 2 that had none.", "In 14 random cases with no spin in the narrower cells, VASP's r²SCAN+rVV10 gave the saddles' heights over their two ends within 0.008 eV of this program's on average (1.0% of their mean size), and 0.04 eV at worst."], "search": "The learned potential PET-MAD relaxed 56 starts, and then 32 changes to the lowest. The starts brought the free molecule down onto the layer or into a hole in it, or took its poses from the clean face, so a lower form may lie behind a barrier. One more had DFT's state on the clean face, held while the spectators settled. Some were set aside, as it broke up (12 starts). Another learned potential relaxed the lowest again. DFT relaxed 6 of the proposed structures.", "reaction": "IrCl(CO)3(g) → IrCl(CO)3*", "its_energy_eV": {"covered": {"rev-vdW-DF2": -3.55, "r²SCAN+rVV10": -4.05, "optB88-vdW": -3.46, "RPBE": -1.49, "range": "2.56 eV, 82% of their mean size (0.59 eV without RPBE)", "signs": "agree"}}, "entrance": "PET-MAD pressed the molecule through the layer onto the slab and lifted it off in several ways, and DFT relaxed only the highest point of the lowest one or two, with the height of its centre held and springs that keep its bonds from stretching far, which can raise it. A point whose layer then moved by over 0.8 Å is passed over, so the easiest way in may be lower. It lay 7.1 Å from the slab, and at -0.11 eV against the free molecule in rev-vdW-DF2. So no clear barrier over the gas was seen, but the potential may hide one further in. The layer moved by up to 0.3 Å in that relaxation, so a point further in may lie higher.", "in_rev-vdW-DF2": {"bonded": "Ir to 1 Al and 2 Ir; C to 1 Ir (×2); Cl to 1 Al and 1 Ir", "bonds_to_the_slab_Å": {"Ir1–Al(s)": [2.56], "Ir1–Ir(s)": [2.81, 2.82], "C2–Ir(s)": [2.04], "C4–Ir(s)": [2.04], "Cl8–Al(s)": [2.48], "Cl8–Ir(s)": [2.51]}, "own_bonds_Å": {"Ir1–C2": 2.02, "C2–O3": 1.19, "Ir1–C4": 1.97, "C4–O5": 1.2, "Ir1–C6": 1.88, "C6–O7": 1.16}, "bader_charge_e": -1.45, "bader_charges_e": {"Ir1": 0.06, "C2": 0.77, "O3": -1.12, "C4": 0.73, "O5": -1.13, "C6": 0.92, "O7": -1.1, "Cl8": -0.59}, "work_function_eV": {"the_layer_alone": 4.46, "with_it": 5.08}, "wavenumbers_cm-1": "42 54 68 74 99 123 130 132 143 215 229 251 385 420 425 445 471 489 503 529 616 1696 1746 1989", "to_the_nearest_spectators_Å": ["O5–H(l) 2.08", "Cl8–C(l) 3.51"], "structure_Å": "Ir1 0.00 0.00 2.12; C2 -1.91 -0.65 2.00; O3 -2.75 -0.81 2.83; C4 -0.28 1.94 1.98; O5 -0.61 2.77 2.78; C6 0.55 -0.14 3.91; O7 0.95 -0.23 5.00; Cl8 0.73 -2.84 1.98; Al(s) 1.06 -0.68 -0.11; Ir(s) 0.09 1.83 -0.03; Ir(s) -1.70 -0.67 -0.02; Al(s) -0.76 -3.12 0.01; Ir(s) 1.92 -3.22 -0.20; H(l) 0.56 4.39 2.25; C(l) -0.29 -6.08 2.87"}, "notes": ["So that value says nothing of the layer's effect, and isn't given."], "doubts": ["Some of these results are doubtful; see the notes after them."], "notes_on_the_results": {"doubts": ["In rev-vdW-DF2 5 of 6 starts of IrCl(CO)3* didn't stay as they were. The lowest of those became Ir(CO)3* + Cl*, 0.11 eV below the given state, which may be short-lived.", "On PET-MAD 12 of 56 starts of IrCl(CO)3* broke up, so it may split where it reaches the slab, as most of those starts put it in a ready hole in the layer. Its state is only the lowest that stayed whole."]}, "run_times": ["a search for a fragment's layers with the learned potential PET-MAD (168 atoms): 4,600 s on 16 vCPUs (AMD EPYC).", "anneals by molecular dynamics, and relaxations with a learned potential, and not DFT (90 atoms): 146 s on one shared H100.", "relaxations with a learned potential, and not DFT, 2 runs (90 to 98 atoms): 2 s each on one shared H100.", "rev-vdW-DF2 relaxation of a slab in our DFT code, 10 runs (90 to 98 atoms): 130 to 951 s each on 16 vCPUs (AMD EPYC, Intel Xeon).", "rev-vdW-DF2 single point on a slab in our DFT code, with a search for lower electronic states, 7 runs (90 to 98 atoms): 19 to 681 s each on 16 vCPUs (AMD EPYC, Intel Xeon).", "a search for a fragment's poses with the learned potential PET-MAD (72 atoms): 858 s on 16 vCPUs (AMD EPYC).", "a search for a fragment's poses among spectators with the learned potential PET-MAD (98 atoms): 1,015 s on 16 vCPUs (AMD EPYC).", "a search for spectators' places around a held fragment with the learned potential PET-MAD (98 atoms): 81 s on 16 vCPUs (AMD EPYC).", "r²SCAN+rVV10 single point on a slab in our DFT code, with a search for lower electronic states, 4 runs (90 to 98 atoms): 94 to 127 s each on 16 vCPUs (AMD EPYC).", "optB88-vdW single point on a slab in our DFT code, with a search for lower electronic states, 4 runs (90 to 98 atoms): 32 to 62 s each on 16 vCPUs (AMD EPYC).", "RPBE single point on a slab in our DFT code, with a search for lower electronic states, 4 runs (90 to 98 atoms): 24 to 85 s each on 16 vCPUs (AMD EPYC, Intel Xeon).", "rev-vdW-DF2 force constants of an adsorbate by finite differences in our DFT code, 2 runs (98 atoms): 236 to 1,011 s each on 16 vCPUs (AMD EPYC, Intel Xeon).", "rev-vdW-DF2 relaxation with a molecule's height held in our DFT code, with the learned potential PET-MAD choosing the steps, 2 runs (98 atoms): 186 to 519 s each on 16 vCPUs (AMD EPYC, Intel Xeon)."]}